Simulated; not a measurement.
{"formula": "Zr2PdAl3", "space_group": "R-3m", "property": "optical response and colour of a metal", "method": {"name": "r²SCAN", "program": "dft", "known_error": "In our tests on 21 metals, its reflectance near 633 nm missed the measured one by 4 percentage points in the median, but by 19 to 28 in copper, TiN and AuAl₂, and in an earlier test by 38 in VN."}, "notes": ["The spectrum is that of independent particles, without local fields or spin–orbit coupling. The free electrons' damping isn't calculated, but taken as 0.1 eV. The transitions between bands are smeared by 0.1 eV, and their lifetimes, which would smooth peaks and dips, are left out.", "A reflectance is a flat surface's at normal incidence, and the colour is that of its mirror reflection in daylight. They and ε are means over polarisations. The film is free-standing and has that mean ε, and the sunlight is AM1.5G. The sphere is far smaller than the wavelength, and a value for a range is a mean over photon energy.", "These are the figures of the magnetic order that is given, and can change much with that order. The plasma energy and colour can be far off if the moments are false.", "The lowest plasmon is taken as the first energy at which ε₁ rises through zero with an ε₂ under 2, or under 5 if that zero is sharp. The strongest peak of energy loss can lie far higher. Over 8 eV ε₁ often grazes zero, so the plasmon can be many eV wide, and another zero could have counted. Its energy hasn't been tested against measurement.", "The remaining notes are on the crystal's structure and ground state.", "r²SCAN can give a metal moments that are too large, or that the real one lacks, and can choose the wrong order."], "values": {"unscreened_plasma_energy_of_free_electrons_eV": 3.8, "least_unscreened_plasma_energy_over_polarisations_eV": 3.75, "polarisation_of_plasmon_and_onset": "none, as they are those of the mean ε", "lowest_plasmon_eV": 16.59, "interband_onset_eV": null, "reflectance_percent": {"450 nm": 48, "550 nm": 51, "633 nm": 54, "650 nm": 55}, "permittivity_at_633_nm": {"ε1": -1.6, "ε2": 18}, "interband_ε2": {"0.5 eV": 58, "0.75 eV": 38, "1 eV": 35, "1.25 eV": 30, "1.5 eV": 25, "2 eV": 18, "3 eV": 12, "5 eV": 10}, "plasmonic_quality_−ε1/ε2_at_633_nm": 0.09, "colour_CIELAB": {"L*": 77, "a*": 2, "b*": 3, "C*": 4}, "sunlight_absorbed_by_an_opaque_piece_percent": 43, "daylight_through_a_10_nm_film_percent": 27, "width_of_hyperbolic_range_eV": 0.0, "absorption_of_a_small_sphere_in_water_um2_per_um3": {"400 to 700 nm": 17, "700 to 1350 nm": 5.3}, "mean_interband_ε2_from_800_to_2500_nm": 35}, "structure": {"cell": {"a": 5.361, "c": 12.569}, "sites": [["Zr", "6c", 0, 0, 0.3775], ["Pd", "3a", 0, 0, 0], ["Al", "9d", 0.5, 0, 0.5]], "relaxed_in": "r²SCAN", "starting_structure": "a guess, made by putting other elements into another crystal's structure, and relaxing or resizing it with learned potentials"}, "ground_state": {"method": "r²SCAN", "program": "dft", "energy_above_hull_meV_per_atom": 0, "magnetic_order": "ferromagnetic"}, "notes_on_the_results": {"notes": ["The free electrons' plasma energy is 3.80 eV (3.7 across c and 3.9 along c). The mean ε₁ first rises through zero at 3.44 eV, but with an ε₂ of 9.9 that is too damped to count as a plasmon. The lowest zero that is sharp, or has little loss, is the plasmon at 16.59 eV.", "Up to 8 eV, the mean ε₂ of the transitions between bands has a local peak of 11 at 5.5 eV. It is already over 1 at 0.3 eV, the lowest energy that is looked at, so no onset is given. A clear window, in which it stays under 1 just above the plasmon, is looked for only where the plasmon lies under 5 eV.", "At 633 nm, by axis, ε is −3.1 + 16i across c and 1.5 + 22i along c.", "The absorption of a small sphere of it in water has no strong, clear peak between 0.5 and 5 eV, but rises to 45 μm² per μm³ by 5 eV. The sphere's plasmon needs ε₁ near −3.5 and a small ε₂.", "From 2.95 eV to 3.93 eV, ε₁ is negative for one polarisation and positive for another, and that is the widest of several such stretches. But to count as hyperbolic it has to be larger in size than ε₂ in both, and no such range is 0.05 eV wide. Within that stretch it comes nearest at 3.54 eV, where ε is 1.9 + 9.3i across c and −2.1 + 10i along c."]}, "run_times": {"this_property": ["r²SCAN single point with independent-particle optics (6 atoms, 1,024 k-points, 47 empty bands, k·p interpolation between the k-points, spin-polarised): 32 min on 4 vCPUs (AMD EPYC)."]}}